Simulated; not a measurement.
{"material": "amorphous SrO on GaN", "family": "amorphous insulators on GaN and silicon carbide", "design": {"channel": "GaN", "host": "Sr", "guest": null, "share": 0.2, "nitrogen": 0}, "what": "one periodic stack of amorphous SrO and GaN(0001), with two interfaces", "formula": "Ga120Sr53H18N120O62", "method": "Quenched from the melt with the learned potential PET-MAD, and partly relaxed in r²SCAN with the channel's inner planes held. The barriers use this stack's line-up, HSE06 edges for the channel, and dielectric-dependent PBE0 edges for the vibrating glass. The channel is two mirrored halves, whose backs are capped with hydrogen and face each other across a gap.", "check_against_measurements": {"summary": "Barriers for holes were compared with 18 photoemission values from three groups, mostly of simple oxides on GaN. A change of insulator within one group's values was 0.63 eV off, against 1.03 eV for predicting no change, but among the metal oxides alone it was hardly better than predicting no change. Barriers for electrons failed the same check (1.6 eV off, no better than no change), and oxynitrides, the interface's own dipole and the other properties are unchecked.", "properties": {"barrier for holes": {"bar": "missed, with an error in a change of 0.63 eV, where 0.5 was allowed and predicting no change gives 1.03", "least_change_taken_as_resolved": "0.65 eV"}}, "failed": {"barrier for electrons": "an error in a change of 1.63 eV, against a bar of 0.50 and 1.60 for predicting no change"}}, "known_limit": "Against 12 measured cases on GaN and SiC, ten of this method's conduction edges were within about 0.8 eV, as often high as low. MgO's was about 3 eV too low, and that of an oxide of Al and Ti 1.5 eV too high. So a change in the barrier for electrons between insulators was no better than predicting none.", "caveats": ["By our own rule, a cell is partly crystallised if its cations' strongest Bragg peak is over half a perfect crystal's. Glassy ones have 0.15 to 0.4 of it, and some lie between.", "The hybrid's gaps of these glasses can miss those of real films by about 2 eV either way. Silica's is 9.9 eV against a measured 8.9 (Afanas'ev and Stesmans, 2000), and MgO's barriers on GaN are 2.3 eV for holes and 0.1 for electrons, against a measured 1.2 and 2.8 (Supardan and colleagues, 2019)."], "quench_ps": 13.8, "partly_crystallised": false, "strongest_bragg_peak_of_the_cations": 0.218, "barriers_ev": {"electrons": 1.114, "holes": -0.143}, "r2scan_gap_at_one_k_point_ev": 1.327, "largest_force_left_ev_angstrom": 0.079, "structure_from_learned_potential": {"lattice_angstrom": [[9.567, 5.524, 0.0], [-9.567, 5.524, 0.0], [0.0, 0.0, 54.007]], "sites_fractional": [["Ga", 0.9866, 0.4861, 0.5216], ["Ga", 0.166, 0.8261, 0.5237], ["Ga", 0.0068, 0.0078, 0.5218], ["Ga", 0.1642, 0.3351, 0.5219], ["Ga", 0.3399, 0.6709, 0.5213], ["Ga", 0.3466, 0.1575, 0.5213], ["Ga", 0.4986, 0.4978, 0.5198], ["Ga", 0.6692, 0.8382, 0.5115], ["Ga", 0.5212, 0.0058, 0.5181], ["Ga", 0.6667, 0.3394, 0.5108], ["Ga", 0.8352, 0.681, 0.5204], ["Ga", 0.8136, 0.1509, 0.5189], ["N", 0.1616, 0.6567, 0.5102], ["N", 0.3392, 0.9885, 0.5089], ["N", 0.1792, 0.1713, 0.5099], ["N", 0.3328, 0.5012, 0.5085], ["N", 0.5001, 0.8329, 0.5056], ["N", 0.4968, 0.3323, 0.5064], ["N", 0.664, 0.6669, 0.5068], ["N", 0.839, 0.0014, 0.5062], ["N", 0.6683, 0.1757, 0.5044], ["N", 0.8335, 0.5098, 0.5078], ["N", 0.0077, 0.8399, 0.5089], ["N", 0.9894, 0.3206, 0.5088], ["Ga", 0.1662, 0.666, 0.4731], ["Ga", 0.3328, 0.9977, 0.4723], ["Ga", 0.1688, 0.168, 0.473], ["Ga", 0.3324, 0.5001, 0.4722], ["Ga", 0.4973, 0.8322, 0.4699], ["Ga", 0.4963, 0.3325, 0.4703], ["Ga", 0.6663, 0.6645, 0.4706], ["Ga", 0.837, 0.0023, 0.4702], ["Ga", 0.6669, 0.166, 0.469], ["Ga", 0.8368, 0.5041, 0.4708], ["Ga", 0.0025, 0.8354, 0.4725], ["Ga", 0.9995, 0.3321, 0.4723], ["N", 0.0, 0.5, 0.4596], ["N", 0.1667, 0.8333, 0.4596], ["N", 0.0, 0.0, 0.4596], ["N", 0.1667, 0.3333, 0.4596], ["N", 0.3333, 0.6667, 0.4596], ["N", 0.3333, 0.1667, 0.4596], ["N", 0.5, 0.5, 0.4596], ["N", 0.6667, 0.8333, 0.4596], ["N", 0.5, 0.0, 0.4596], ["N", 0.6667, 0.3333, 0.4596], ["N", 0.8333, 0.6667, 0.4596], ["N", 0.8333, 0.1667, 0.4596], ["Ga", 0.0, 0.5, 0.4233], ["Ga", 0.1667, 0.8333, 0.4233], ["Ga", 0.0, 0.0, 0.4233], ["Ga", 0.1667, 0.3333, 0.4233], ["Ga", 0.3333, 0.6667, 0.4233], ["Ga", 0.3333, 0.1667, 0.4233], ["Ga", 0.5, 0.5, 0.4233], ["Ga", 0.6667, 0.8333, 0.4233], ["Ga", 0.5, 0.0, 0.4233], ["Ga", 0.6667, 0.3333, 0.4233], ["Ga", 0.8333, 0.6667, 0.4233], ["Ga", 0.8333, 0.1667, 0.4233], ["N", 0.1667, 0.6667, 0.4115], ["N", 0.3333, 1.0, 0.4115], ["N", 0.1667, 0.1667, 0.4115], ["N", 0.3333, 0.5, 0.4115], ["N", 0.5, 0.8333, 0.4115], ["N", 0.5, 0.3333, 0.4115], ["N", 0.6667, 0.6667, 0.4115], ["N", 0.8333, 1.0, 0.4115], ["N", 0.6667, 0.1667, 0.4115], ["N", 0.8333, 0.5, 0.4115], ["N", 0.0, 0.8333, 0.4115], ["N", 1.0, 0.3333, 0.4115], ["Ga", 0.1667, 0.6667, 0.3753], ["Ga", 0.3333, 1.0, 0.3753], ["Ga", 0.1667, 0.1667, 0.3753], ["Ga", 0.3333, 0.5, 0.3753], ["Ga", 0.5, 0.8333, 0.3753], ["Ga", 0.5, 0.3333, 0.3753], ["Ga", 0.6667, 0.6667, 0.3753], ["Ga", 0.8333, 1.0, 0.3753], ["Ga", 0.6667, 0.1667, 0.3753], ["Ga", 0.8333, 0.5, 0.3753], ["Ga", 0.0, 0.8333, 0.3753], ["Ga", 1.0, 0.3333, 0.3753], ["N", 0.0, 0.5, 0.3634], ["N", 0.1667, 0.8333, 0.3634], ["N", 0.0, 0.0, 0.3634], ["N", 0.1667, 0.3333, 0.3634], ["N", 0.3333, 0.6667, 0.3634], ["N", 0.3333, 0.1667, 0.3634], ["N", 0.5, 0.5, 0.3634], ["N", 0.6667, 0.8333, 0.3634], ["N", 0.5, 0.0, 0.3634], ["N", 0.6667, 0.3333, 0.3634], ["N", 0.8333, 0.6667, 0.3634], ["N", 0.8333, 0.1667, 0.3634], ["Ga", 0.0, 0.5, 0.3272], ["Ga", 0.1667, 0.8333, 0.3272], ["Ga", 0.0, 0.0, 0.3272], ["Ga", 0.1667, 0.3333, 0.3272], ["Ga", 0.3333, 0.6667, 0.3272], ["Ga", 0.3333, 0.1667, 0.3272], ["Ga", 0.5, 0.5, 0.3272], ["Ga", 0.6667, 0.8333, 0.3272], ["Ga", 0.5, 0.0, 0.3272], ["Ga", 0.6667, 0.3333, 0.3272], ["Ga", 0.8333, 0.6667, 0.3272], ["Ga", 0.8333, 0.1667, 0.3272], ["N", 0.1667, 0.6667, 0.3153], ["N", 0.3333, 1.0, 0.3153], ["N", 0.1667, 0.1667, 0.3153], ["N", 0.3333, 0.5, 0.3153], ["N", 0.5, 0.8333, 0.3153], ["N", 0.5, 0.3333, 0.3153], ["N", 0.6667, 0.6667, 0.3153], ["N", 0.8333, 1.0, 0.3153], ["N", 0.6667, 0.1667, 0.3153], ["N", 0.8333, 0.5, 0.3153], ["N", 0.0, 0.8333, 0.3153], ["N", 1.0, 0.3333, 0.3153], ["H", 0.3333, 1.0, 0.2964], ["H", 0.1667, 0.1667, 0.2964], ["H", 0.3333, 0.5, 0.2964], ["H", 0.5, 0.8333, 0.2964], ["H", 0.6667, 0.6667, 0.2964], ["H", 0.6667, 0.1667, 0.2964], ["H", 0.8333, 0.5, 0.2964], ["H", 0.0, 0.8333, 0.2964], ["H", 1.0, 0.3333, 0.2964], ["Ga", 0.9975, 0.4974, 0.9984], ["Ga", 0.1671, 0.8325, 0.9972], ["Ga", 0.0023, 0.9952, 0.0066], ["Ga", 0.164, 0.3294, 0.9963], ["Ga", 0.3358, 0.6733, 0.9986], ["Ga", 0.3372, 0.1646, 0.0069], ["Ga", 0.4944, 0.4976, 0.998], ["Ga", 0.6686, 0.8419, 0.9971], ["Ga", 0.5104, 0.0187, 0.002], ["Ga", 0.6538, 0.3124, 0.9992], ["Ga", 0.824, 0.6641, 0.996], ["Ga", 0.841, 0.1682, 0.009], ["N", 0.1638, 0.6666, 0.011], ["N", 0.3322, 0.9961, 0.0129], ["N", 0.1686, 0.1658, 0.0117], ["N", 0.3272, 0.4975, 0.0106], ["N", 0.5052, 0.845, 0.0112], ["N", 0.5012, 0.3338, 0.0124], ["N", 0.6615, 0.6693, 0.0101], ["N", 0.8377, 0.9988, 0.013], ["N", 0.6781, 0.1699, 0.0157], ["N", 0.8225, 0.4924, 0.009], ["N", 0.9977, 0.8265, 0.0114], ["N", 0.0065, 0.3356, 0.0125], ["Ga", 0.167, 0.6667, 0.0471], ["Ga", 0.3322, 0.9966, 0.0491], ["Ga", 0.1671, 0.1691, 0.0493], ["Ga", 0.333, 0.5004, 0.0468], ["Ga", 0.5006, 0.8338, 0.0474], ["Ga", 0.5027, 0.3366, 0.0488], ["Ga", 0.6662, 0.667, 0.0466], ["Ga", 0.8314, 0.9969, 0.0499], ["Ga", 0.6661, 0.1674, 0.0507], ["Ga", 0.832, 0.4993, 0.0464], ["Ga", 0.9997, 0.8289, 0.0481], ["Ga", 0.0043, 0.3376, 0.0488], ["N", 0.0, 0.5, 0.0599], ["N", 0.1667, 0.8333, 0.0599], ["N", 0.0, 0.0, 0.0599], ["N", 0.1667, 0.3333, 0.0599], ["N", 0.3333, 0.6667, 0.0599], ["N", 0.3333, 0.1667, 0.0599], ["N", 0.5, 0.5, 0.0599], ["N", 0.6667, 0.8333, 0.0599], ["N", 0.5, 0.0, 0.0599], ["N", 0.6667, 0.3333, 0.0599], ["N", 0.8333, 0.6667, 0.0599], ["N", 0.8333, 0.1667, 0.0599], ["Ga", 0.0, 0.5, 0.0962], ["Ga", 0.1667, 0.8333, 0.0962], ["Ga", 0.0, 0.0, 0.0962], ["Ga", 0.1667, 0.3333, 0.0962], ["Ga", 0.3333, 0.6667, 0.0962], ["Ga", 0.3333, 0.1667, 0.0962], ["Ga", 0.5, 0.5, 0.0962], ["Ga", 0.6667, 0.8333, 0.0962], ["Ga", 0.5, 0.0, 0.0962], ["Ga", 0.6667, 0.3333, 0.0962], ["Ga", 0.8333, 0.6667, 0.0962], ["Ga", 0.8333, 0.1667, 0.0962], ["N", 0.1667, 0.6667, 0.108], ["N", 0.3333, 1.0, 0.108], ["N", 0.1667, 0.1667, 0.108], ["N", 0.3333, 0.5, 0.108], ["N", 0.5, 0.8333, 0.108], ["N", 0.5, 0.3333, 0.108], ["N", 0.6667, 0.6667, 0.108], ["N", 0.8333, 1.0, 0.108], ["N", 0.6667, 0.1667, 0.108], ["N", 0.8333, 0.5, 0.108], ["N", 0.0, 0.8333, 0.108], ["N", 1.0, 0.3333, 0.108], ["Ga", 0.1667, 0.6667, 0.1443], ["Ga", 0.3333, 1.0, 0.1443], ["Ga", 0.1667, 0.1667, 0.1443], ["Ga", 0.3333, 0.5, 0.1443], ["Ga", 0.5, 0.8333, 0.1443], ["Ga", 0.5, 0.3333, 0.1443], ["Ga", 0.6667, 0.6667, 0.1443], ["Ga", 0.8333, 1.0, 0.1443], ["Ga", 0.6667, 0.1667, 0.1443], ["Ga", 0.8333, 0.5, 0.1443], ["Ga", 0.0, 0.8333, 0.1443], ["Ga", 1.0, 0.3333, 0.1443], ["N", 0.0, 0.5, 0.1561], ["N", 0.1667, 0.8333, 0.1561], ["N", 0.0, 0.0, 0.1561], ["N", 0.1667, 0.3333, 0.1561], ["N", 0.3333, 0.6667, 0.1561], ["N", 0.3333, 0.1667, 0.1561], ["N", 0.5, 0.5, 0.1561], ["N", 0.6667, 0.8333, 0.1561], ["N", 0.5, 0.0, 0.1561], ["N", 0.6667, 0.3333, 0.1561], ["N", 0.8333, 0.6667, 0.1561], ["N", 0.8333, 0.1667, 0.1561], ["Ga", 0.0, 0.5, 0.1924], ["Ga", 0.1667, 0.8333, 0.1924], ["Ga", 0.0, 0.0, 0.1924], ["Ga", 0.1667, 0.3333, 0.1924], ["Ga", 0.3333, 0.6667, 0.1924], ["Ga", 0.3333, 0.1667, 0.1924], ["Ga", 0.5, 0.5, 0.1924], ["Ga", 0.6667, 0.8333, 0.1924], ["Ga", 0.5, 0.0, 0.1924], ["Ga", 0.6667, 0.3333, 0.1924], ["Ga", 0.8333, 0.6667, 0.1924], ["Ga", 0.8333, 0.1667, 0.1924], ["N", 0.1667, 0.6667, 0.2042], ["N", 0.3333, 1.0, 0.2042], ["N", 0.1667, 0.1667, 0.2042], ["N", 0.3333, 0.5, 0.2042], ["N", 0.5, 0.8333, 0.2042], ["N", 0.5, 0.3333, 0.2042], ["N", 0.6667, 0.6667, 0.2042], ["N", 0.8333, 1.0, 0.2042], ["N", 0.6667, 0.1667, 0.2042], ["N", 0.8333, 0.5, 0.2042], ["N", 0.0, 0.8333, 0.2042], ["N", 1.0, 0.3333, 0.2042], ["H", 0.3333, 1.0, 0.2231], ["H", 0.1667, 0.1667, 0.2231], ["H", 0.3333, 0.5, 0.2231], ["H", 0.5, 0.8333, 0.2231], ["H", 0.6667, 0.6667, 0.2231], ["H", 0.6667, 0.1667, 0.2231], ["H", 0.8333, 0.5, 0.2231], ["H", 0.0, 0.8333, 0.2231], ["H", 1.0, 0.3333, 0.2231], ["O", 0.7768, 0.4324, 0.8635], ["O", 0.2122, 0.2108, 0.7896], ["O", 0.6652, 0.036, 0.5437], ["O", 0.2197, 0.7427, 0.8539], ["Sr", 0.8303, 0.638, 0.7716], ["Sr", 0.7725, 0.5457, 0.6929], ["O", 0.8123, 0.6992, 0.5532], ["O", 0.1665, 0.818, 0.558], ["O", 0.917, 0.5697, 0.8059], ["O", 0.0365, 0.328, 0.8526], ["O", 0.4353, 0.3485, 0.6093], ["Sr", 0.091, 0.1601, 0.8305], ["Sr", 0.7716, 0.2121, 0.8459], ["Sr", 0.3894, 0.1329, 0.7887], ["O", 0.8772, 0.1219, 0.8112], ["Sr", 0.9865, 0.8568, 0.5808], ["Sr", 0.6803, 0.0974, 0.7812], ["O", 0.4075, 0.152, 0.5532], ["O", 0.6933, 0.7325, 0.9058], ["O", 0.4465, 0.9633, 0.6183], ["Sr", 0.7093, 0.1934, 0.6691], ["O", 0.4795, 0.428, 0.8505], ["O", 0.84, 0.3175, 0.7024], ["Sr", 0.0791, 0.2596, 0.8923], ["O", 0.7924, 0.7268, 0.6669], ["Sr", 0.6409, 0.2967, 0.7305], ["Sr", 0.9122, 0.1486, 0.7087], ["O", 0.3971, 0.1093, 0.9155], ["O", 0.9296, 0.4422, 0.5539], ["Sr", 0.3681, 0.6458, 0.6357], ["Sr", 0.9127, 0.4555, 0.6262], ["O", 0.7677, 0.2315, 0.6086], ["O", 0.4709, 0.4609, 0.9654], ["Sr", 0.3315, 0.9293, 0.6583], ["O", 0.8161, 0.0392, 0.6654], ["Sr", 0.0046, 0.4059, 0.8037], ["O", 0.9561, 0.0447, 0.6095], ["O", 0.8973, 0.2759, 0.7629], ["O", 0.4243, 0.786, 0.9129], ["O", 0.3712, 0.4585, 0.6591], ["O", 0.316, 0.4033, 0.9118], ["Sr", 0.0822, 0.7886, 0.8252], ["Sr", 0.6265, 0.7623, 0.7563], ["Sr", 0.0136, 0.4557, 0.7347], ["O", 0.5481, 0.8385, 0.7928], ["O", 0.8464, 0.6029, 0.6052], ["Sr", 0.6712, 0.4405, 0.8233], ["O", 0.4888, 0.0964, 0.6875], ["Sr", 0.8435, 0.7169, 0.8755], ["O", 0.8743, 0.0787, 0.9128], ["O", 0.3885, 0.7207, 0.5542], ["O", 0.0204, 0.4137, 0.9132], ["O", 0.2391, 0.5288, 0.7905], ["Sr", 0.3222, 0.7582, 0.7751], ["Sr", 0.9993, 0.6538, 0.9413], ["Sr", 0.4147, 0.9387, 0.9459], ["Sr", 0.3193, 0.4166, 0.762], ["Sr", 0.2161, 0.2843, 0.6309], ["O", 0.7057, 0.897, 0.9648], ["Sr", 0.5346, 0.2627, 0.8801], ["O", 0.994, 0.4686, 0.9656], ["Sr", 0.8774, 0.8933, 0.9352], ["O", 0.5567, 0.0601, 0.868], ["Sr", 0.1576, 0.5706, 0.5731], ["O", 0.8557, 0.5468, 0.7344], ["Sr", 0.5471, 0.6763, 0.9429], ["O", 0.2853, 0.9076, 0.8024], ["O", 0.5323, 0.4355, 0.711], ["Sr", 0.3253, 0.2959, 0.571], ["Sr", 0.711, 0.9908, 0.6219], ["O", 0.5885, 0.7407, 0.6127], ["Sr", 0.425, 0.2758, 0.6767], ["Sr", 0.4077, 0.946, 0.5726], ["Sr", 0.9914, 0.1124, 0.7694], ["O", 0.5497, 0.1559, 0.9755], ["O", 0.1427, 0.4826, 0.6148], ["Sr", 0.4718, 0.9208, 0.7183], ["O", 0.5772, 0.5417, 0.7858], ["O", 0.2208, 0.0834, 0.6536], ["Sr", 0.3466, 0.5146, 0.7021], ["O", 0.4109, 0.7707, 0.6756], ["O", 0.5743, 0.7709, 0.8496], ["Sr", 0.646, 0.9229, 0.89], ["O", 0.6715, 0.3764, 0.6534], ["Sr", 0.2873, 0.8818, 0.8905], ["O", 0.8359, 0.6965, 0.9632], ["O", 0.9647, 0.9084, 0.8436], ["Sr", 0.0246, 0.5319, 0.875], ["O", 0.9902, 0.034, 0.5542], ["O", 0.1472, 0.325, 0.7257], ["Sr", 0.7652, 0.8715, 0.8172], ["Sr", 0.4379, 0.5713, 0.8178], ["Sr", 0.7398, 0.4742, 0.5696], ["Sr", 0.9686, 0.9487, 0.6494], ["Sr", 0.6538, 0.8182, 0.6835], ["O", 0.1604, 0.3633, 0.5554], ["Sr", 0.937, 0.1962, 0.5771], ["O", 0.5194, 0.4887, 0.553], ["O", 0.364, 0.7035, 0.9659], ["Sr", 0.5976, 0.7153, 0.5697], ["Sr", 0.4452, 0.8934, 0.8337], ["Sr", 0.5438, 0.2157, 0.618], ["Sr", 0.6431, 0.5681, 0.6322], ["Sr", 0.2162, 0.5053, 0.9403], ["O", 0.6146, 0.2081, 0.8125], ["O", 0.1225, 0.274, 0.964], ["O", 0.386, 0.6756, 0.7373], ["O", 0.0285, 0.7403, 0.9004], ["Sr", 0.8853, 0.2422, 0.9433], ["O", 0.8554, 0.8666, 0.7752], ["O", 0.7017, 0.9412, 0.7226], ["Sr", 0.3389, 0.2557, 0.9409], ["O", 0.4974, 0.0838, 0.7528], ["O", 0.1838, 0.8627, 0.9642], ["Sr", 0.4617, 0.5804, 0.8811]]}, "structure_after_r2scan": {"lattice_angstrom": [[9.567, 5.524, 0.0], [-9.567, 5.524, 0.0], [0.0, 0.0, 54.007]], "sites_fractional": [["Ga", 0.9845, 0.4865, 0.5217], ["Ga", 0.1652, 0.8269, 0.5239], ["Ga", 0.0072, 0.0086, 0.522], ["Ga", 0.1635, 0.3366, 0.5221], ["Ga", 0.3389, 0.6714, 0.5214], ["Ga", 0.3463, 0.1577, 0.5211], ["Ga", 0.4969, 0.4966, 0.5195], ["Ga", 0.6689, 0.8384, 0.5131], ["Ga", 0.5201, 0.0058, 0.5186], ["Ga", 0.666, 0.339, 0.5117], ["Ga", 0.8329, 0.68, 0.5209], ["Ga", 0.8133, 0.1515, 0.5188], ["N", 0.1606, 0.6571, 0.5102], ["N", 0.3385, 0.9884, 0.5088], ["N", 0.1793, 0.1727, 0.5097], ["N", 0.3318, 0.502, 0.5084], ["N", 0.5004, 0.8337, 0.506], ["N", 0.4966, 0.3314, 0.5062], ["N", 0.6627, 0.6671, 0.5069], ["N", 0.8384, 0.0012, 0.5065], ["N", 0.6671, 0.1753, 0.5045], ["N", 0.8321, 0.5097, 0.5077], ["N", 0.0061, 0.8395, 0.5091], ["N", 0.9887, 0.3216, 0.5088], ["Ga", 0.166, 0.666, 0.4733], ["Ga", 0.3328, 0.9975, 0.4725], ["Ga", 0.1689, 0.1683, 0.4731], ["Ga", 0.3323, 0.5003, 0.4724], ["Ga", 0.4978, 0.8324, 0.4704], ["Ga", 0.4968, 0.3325, 0.4705], ["Ga", 0.6662, 0.6651, 0.4709], ["Ga", 0.8365, 0.0016, 0.4706], ["Ga", 0.6667, 0.1662, 0.4693], ["Ga", 0.8363, 0.504, 0.4711], ["Ga", 0.0022, 0.8352, 0.4728], ["Ga", 0.9993, 0.3321, 0.4724], ["N", 0.0, 0.5, 0.4596], ["N", 0.1667, 0.8333, 0.4596], ["N", 0.0, 0.0, 0.4596], ["N", 0.1667, 0.3333, 0.4596], ["N", 0.3333, 0.6667, 0.4596], ["N", 0.3333, 0.1667, 0.4596], ["N", 0.5, 0.5, 0.4596], ["N", 0.6667, 0.8333, 0.4596], ["N", 0.5, 0.0, 0.4596], ["N", 0.6667, 0.3333, 0.4596], ["N", 0.8333, 0.6667, 0.4596], ["N", 0.8333, 0.1667, 0.4596], ["Ga", 0.0, 0.5, 0.4233], ["Ga", 0.1667, 0.8333, 0.4233], ["Ga", 0.0, 0.0, 0.4233], ["Ga", 0.1667, 0.3333, 0.4233], ["Ga", 0.3333, 0.6667, 0.4233], ["Ga", 0.3333, 0.1667, 0.4233], ["Ga", 0.5, 0.5, 0.4233], ["Ga", 0.6667, 0.8333, 0.4233], ["Ga", 0.5, 0.0, 0.4233], ["Ga", 0.6667, 0.3333, 0.4233], ["Ga", 0.8333, 0.6667, 0.4233], ["Ga", 0.8333, 0.1667, 0.4233], ["N", 0.1667, 0.6667, 0.4115], ["N", 0.3333, 1.0, 0.4115], ["N", 0.1667, 0.1667, 0.4115], ["N", 0.3333, 0.5, 0.4115], ["N", 0.5, 0.8333, 0.4115], ["N", 0.5, 0.3333, 0.4115], ["N", 0.6667, 0.6667, 0.4115], ["N", 0.8333, 1.0, 0.4115], ["N", 0.6667, 0.1667, 0.4115], ["N", 0.8333, 0.5, 0.4115], ["N", 0.0, 0.8333, 0.4115], ["N", 1.0, 0.3333, 0.4115], ["Ga", 0.1667, 0.6667, 0.3753], ["Ga", 0.3333, 1.0, 0.3753], ["Ga", 0.1667, 0.1667, 0.3753], ["Ga", 0.3333, 0.5, 0.3753], ["Ga", 0.5, 0.8333, 0.3753], ["Ga", 0.5, 0.3333, 0.3753], ["Ga", 0.6667, 0.6667, 0.3753], ["Ga", 0.8333, 1.0, 0.3753], ["Ga", 0.6667, 0.1667, 0.3753], ["Ga", 0.8333, 0.5, 0.3753], ["Ga", 0.0, 0.8333, 0.3753], ["Ga", 1.0, 0.3333, 0.3753], ["N", 0.0, 0.5, 0.3634], ["N", 0.1667, 0.8333, 0.3634], ["N", 0.0, 0.0, 0.3634], ["N", 0.1667, 0.3333, 0.3634], ["N", 0.3333, 0.6667, 0.3634], ["N", 0.3333, 0.1667, 0.3634], ["N", 0.5, 0.5, 0.3634], ["N", 0.6667, 0.8333, 0.3634], ["N", 0.5, 0.0, 0.3634], ["N", 0.6667, 0.3333, 0.3634], ["N", 0.8333, 0.6667, 0.3634], ["N", 0.8333, 0.1667, 0.3634], ["Ga", 0.0, 0.5, 0.3272], ["Ga", 0.1667, 0.8333, 0.3272], ["Ga", 0.0, 0.0, 0.3272], ["Ga", 0.1667, 0.3333, 0.3272], ["Ga", 0.3333, 0.6667, 0.3272], ["Ga", 0.3333, 0.1667, 0.3272], ["Ga", 0.5, 0.5, 0.3272], ["Ga", 0.6667, 0.8333, 0.3272], ["Ga", 0.5, 0.0, 0.3272], ["Ga", 0.6667, 0.3333, 0.3272], ["Ga", 0.8333, 0.6667, 0.3272], ["Ga", 0.8333, 0.1667, 0.3272], ["N", 0.1667, 0.6667, 0.3153], ["N", 0.3333, 1.0, 0.3153], ["N", 0.1667, 0.1667, 0.3153], ["N", 0.3333, 0.5, 0.3153], ["N", 0.5, 0.8333, 0.3153], ["N", 0.5, 0.3333, 0.3153], ["N", 0.6667, 0.6667, 0.3153], ["N", 0.8333, 1.0, 0.3153], ["N", 0.6667, 0.1667, 0.3153], ["N", 0.8333, 0.5, 0.3153], ["N", 0.0, 0.8333, 0.3153], ["N", 1.0, 0.3333, 0.3153], ["H", 0.3333, 1.0, 0.2964], ["H", 0.1667, 0.1667, 0.2964], ["H", 0.3333, 0.5, 0.2964], ["H", 0.5, 0.8333, 0.2964], ["H", 0.6667, 0.6667, 0.2964], ["H", 0.6667, 0.1667, 0.2964], ["H", 0.8333, 0.5, 0.2964], ["H", 0.0, 0.8333, 0.2964], ["H", 1.0, 0.3333, 0.2964], ["Ga", 0.9985, 0.4987, 0.9979], ["Ga", 0.164, 0.8288, 0.9979], ["Ga", 0.0066, 0.9993, 0.0051], ["Ga", 0.1644, 0.328, 0.9959], ["Ga", 0.3373, 0.6707, 0.9979], ["Ga", 0.3531, 0.1643, 0.0018], ["Ga", 0.492, 0.4929, 0.9992], ["Ga", 0.6697, 0.8452, 0.9972], ["Ga", 0.5009, 0.0125, 0.003], ["Ga", 0.6528, 0.3213, 0.0007], ["Ga", 0.8216, 0.6669, 0.9962], ["Ga", 0.8405, 0.1668, 0.0072], ["N", 0.1654, 0.6645, 0.0109], ["N", 0.3256, 0.99, 0.0138], ["N", 0.1779, 0.1662, 0.0103], ["N", 0.326, 0.4962, 0.0107], ["N", 0.5046, 0.8441, 0.0114], ["N", 0.5013, 0.3359, 0.0142], ["N", 0.6588, 0.6698, 0.0103], ["N", 0.8404, 0.0005, 0.0132], ["N", 0.6758, 0.1693, 0.0136], ["N", 0.825, 0.4967, 0.0093], ["N", 0.9952, 0.8268, 0.0112], ["N", 0.0049, 0.3351, 0.012], ["Ga", 0.1674, 0.6667, 0.0468], ["Ga", 0.3309, 0.9977, 0.049], ["Ga", 0.1701, 0.1693, 0.0478], ["Ga", 0.3323, 0.4999, 0.0467], ["Ga", 0.5002, 0.8335, 0.0474], ["Ga", 0.5004, 0.335, 0.0492], ["Ga", 0.6655, 0.6668, 0.0466], ["Ga", 0.8323, 0.9975, 0.0495], ["Ga", 0.6666, 0.1675, 0.0497], ["Ga", 0.8323, 0.5003, 0.0465], ["Ga", 0.9994, 0.8298, 0.0478], ["Ga", 0.0039, 0.3371, 0.0482], ["N", 0.0, 0.5, 0.0599], ["N", 0.1667, 0.8333, 0.0599], ["N", 0.0, 0.0, 0.0599], ["N", 0.1667, 0.3333, 0.0599], ["N", 0.3333, 0.6667, 0.0599], ["N", 0.3333, 0.1667, 0.0599], ["N", 0.5, 0.5, 0.0599], ["N", 0.6667, 0.8333, 0.0599], ["N", 0.5, 0.0, 0.0599], ["N", 0.6667, 0.3333, 0.0599], ["N", 0.8333, 0.6667, 0.0599], ["N", 0.8333, 0.1667, 0.0599], ["Ga", 0.0, 0.5, 0.0962], ["Ga", 0.1667, 0.8333, 0.0962], ["Ga", 0.0, 0.0, 0.0962], ["Ga", 0.1667, 0.3333, 0.0962], ["Ga", 0.3333, 0.6667, 0.0962], ["Ga", 0.3333, 0.1667, 0.0962], ["Ga", 0.5, 0.5, 0.0962], ["Ga", 0.6667, 0.8333, 0.0962], ["Ga", 0.5, 0.0, 0.0962], ["Ga", 0.6667, 0.3333, 0.0962], ["Ga", 0.8333, 0.6667, 0.0962], ["Ga", 0.8333, 0.1667, 0.0962], ["N", 0.1667, 0.6667, 0.108], ["N", 0.3333, 1.0, 0.108], ["N", 0.1667, 0.1667, 0.108], ["N", 0.3333, 0.5, 0.108], ["N", 0.5, 0.8333, 0.108], ["N", 0.5, 0.3333, 0.108], ["N", 0.6667, 0.6667, 0.108], ["N", 0.8333, 1.0, 0.108], ["N", 0.6667, 0.1667, 0.108], ["N", 0.8333, 0.5, 0.108], ["N", 0.0, 0.8333, 0.108], ["N", 1.0, 0.3333, 0.108], ["Ga", 0.1667, 0.6667, 0.1443], ["Ga", 0.3333, 1.0, 0.1443], ["Ga", 0.1667, 0.1667, 0.1443], ["Ga", 0.3333, 0.5, 0.1443], ["Ga", 0.5, 0.8333, 0.1443], ["Ga", 0.5, 0.3333, 0.1443], ["Ga", 0.6667, 0.6667, 0.1443], ["Ga", 0.8333, 1.0, 0.1443], ["Ga", 0.6667, 0.1667, 0.1443], ["Ga", 0.8333, 0.5, 0.1443], ["Ga", 0.0, 0.8333, 0.1443], ["Ga", 1.0, 0.3333, 0.1443], ["N", 0.0, 0.5, 0.1561], ["N", 0.1667, 0.8333, 0.1561], ["N", 0.0, 0.0, 0.1561], ["N", 0.1667, 0.3333, 0.1561], ["N", 0.3333, 0.6667, 0.1561], ["N", 0.3333, 0.1667, 0.1561], ["N", 0.5, 0.5, 0.1561], ["N", 0.6667, 0.8333, 0.1561], ["N", 0.5, 0.0, 0.1561], ["N", 0.6667, 0.3333, 0.1561], ["N", 0.8333, 0.6667, 0.1561], ["N", 0.8333, 0.1667, 0.1561], ["Ga", 0.0, 0.5, 0.1924], ["Ga", 0.1667, 0.8333, 0.1924], ["Ga", 0.0, 0.0, 0.1924], ["Ga", 0.1667, 0.3333, 0.1924], ["Ga", 0.3333, 0.6667, 0.1924], ["Ga", 0.3333, 0.1667, 0.1924], ["Ga", 0.5, 0.5, 0.1924], ["Ga", 0.6667, 0.8333, 0.1924], ["Ga", 0.5, 0.0, 0.1924], ["Ga", 0.6667, 0.3333, 0.1924], ["Ga", 0.8333, 0.6667, 0.1924], ["Ga", 0.8333, 0.1667, 0.1924], ["N", 0.1667, 0.6667, 0.2042], ["N", 0.3333, 1.0, 0.2042], ["N", 0.1667, 0.1667, 0.2042], ["N", 0.3333, 0.5, 0.2042], ["N", 0.5, 0.8333, 0.2042], ["N", 0.5, 0.3333, 0.2042], ["N", 0.6667, 0.6667, 0.2042], ["N", 0.8333, 1.0, 0.2042], ["N", 0.6667, 0.1667, 0.2042], ["N", 0.8333, 0.5, 0.2042], ["N", 0.0, 0.8333, 0.2042], ["N", 1.0, 0.3333, 0.2042], ["H", 0.3333, 1.0, 0.2231], ["H", 0.1667, 0.1667, 0.2231], ["H", 0.3333, 0.5, 0.2231], ["H", 0.5, 0.8333, 0.2231], ["H", 0.6667, 0.6667, 0.2231], ["H", 0.6667, 0.1667, 0.2231], ["H", 0.8333, 0.5, 0.2231], ["H", 0.0, 0.8333, 0.2231], ["H", 1.0, 0.3333, 0.2231], ["O", 0.7474, 0.4295, 0.8631], ["O", 0.1839, 0.2022, 0.7873], ["O", 0.6673, 0.0371, 0.5439], ["O", 0.1635, 0.7598, 0.8539], ["Sr", 0.7949, 0.6221, 0.7715], ["Sr", 0.7778, 0.5708, 0.6934], ["O", 0.8044, 0.6976, 0.5534], ["O", 0.1647, 0.8193, 0.558], ["O", 0.8926, 0.5642, 0.8058], ["O", 0.0147, 0.3349, 0.8492], ["O", 0.4475, 0.3796, 0.6065], ["Sr", 0.0712, 0.1646, 0.8283], ["Sr", 0.746, 0.2046, 0.8437], ["Sr", 0.3755, 0.1403, 0.7873], ["O", 0.8538, 0.1195, 0.8089], ["Sr", 0.9794, 0.854, 0.5815], ["Sr", 0.6596, 0.0941, 0.779], ["O", 0.4073, 0.151, 0.5528], ["O", 0.6719, 0.7361, 0.9051], ["O", 0.4332, 0.9698, 0.6197], ["Sr", 0.7055, 0.2142, 0.6687], ["O", 0.439, 0.4017, 0.8488], ["O", 0.8346, 0.3402, 0.7015], ["Sr", 0.0685, 0.2764, 0.8892], ["O", 0.8102, 0.76, 0.6666], ["Sr", 0.6347, 0.3096, 0.7292], ["Sr", 0.9017, 0.1703, 0.7111], ["O", 0.3749, 0.1197, 0.9153], ["O", 0.9237, 0.4417, 0.5537], ["Sr", 0.3734, 0.6893, 0.6357], ["Sr", 0.9094, 0.4722, 0.6269], ["O", 0.7526, 0.2499, 0.6096], ["O", 0.4717, 0.4426, 0.9671], ["Sr", 0.3264, 0.9553, 0.6603], ["O", 0.8098, 0.0587, 0.6659], ["Sr", 0.9746, 0.3961, 0.8001], ["O", 0.9498, 0.0625, 0.6095], ["O", 0.8836, 0.2652, 0.7581], ["O", 0.3703, 0.7997, 0.9116], ["O", 0.3963, 0.5025, 0.6575], ["O", 0.3006, 0.4195, 0.911], ["Sr", 0.0497, 0.8023, 0.8202], ["Sr", 0.5997, 0.7535, 0.7564], ["Sr", 0.0102, 0.4706, 0.7338], ["O", 0.5225, 0.8346, 0.7927], ["O", 0.8467, 0.6178, 0.6049], ["Sr", 0.6468, 0.4381, 0.8228], ["O", 0.4882, 0.125, 0.6887], ["Sr", 0.8412, 0.7428, 0.8752], ["O", 0.869, 0.092, 0.9102], ["O", 0.3853, 0.7211, 0.5542], ["O", 0.0148, 0.4388, 0.9097], ["O", 0.2127, 0.5236, 0.7888], ["Sr", 0.2985, 0.7572, 0.7746], ["Sr", 0.9799, 0.6569, 0.9407], ["Sr", 0.3984, 0.9572, 0.9445], ["Sr", 0.2918, 0.4085, 0.76], ["Sr", 0.2378, 0.333, 0.63], ["O", 0.7119, 0.9047, 0.9654], ["Sr", 0.511, 0.2569, 0.8784], ["O", 0.9905, 0.4786, 0.965], ["Sr", 0.88, 0.9087, 0.9312], ["O", 0.5323, 0.0565, 0.8663], ["Sr", 0.1523, 0.575, 0.5734], ["O", 0.8542, 0.5594, 0.7346], ["Sr", 0.5735, 0.6637, 0.9469], ["O", 0.2687, 0.9133, 0.8014], ["O", 0.5397, 0.4749, 0.7114], ["Sr", 0.3149, 0.2866, 0.5707], ["Sr", 0.7113, 0.0124, 0.6223], ["O", 0.5887, 0.7645, 0.6131], ["Sr", 0.4275, 0.3084, 0.6785], ["Sr", 0.4075, 0.9497, 0.5741], ["Sr", 0.9578, 0.0883, 0.7689], ["O", 0.5019, 0.1577, 0.9789], ["O", 0.1475, 0.5099, 0.6159], ["Sr", 0.4665, 0.9347, 0.7184], ["O", 0.5416, 0.5272, 0.7849], ["O", 0.2415, 0.1264, 0.6511], ["Sr", 0.3458, 0.5478, 0.7007], ["O", 0.4119, 0.7979, 0.6767], ["O", 0.5342, 0.7562, 0.85], ["Sr", 0.6027, 0.9133, 0.8906], ["O", 0.666, 0.3996, 0.6543], ["Sr", 0.2415, 0.8992, 0.8903], ["O", 0.8151, 0.6919, 0.9632], ["O", 0.9409, 0.919, 0.843], ["Sr", 0.9976, 0.5265, 0.8686], ["O", 0.9978, 0.0396, 0.5543], ["O", 0.1475, 0.3501, 0.7209], ["Sr", 0.732, 0.8693, 0.8178], ["Sr", 0.4047, 0.5584, 0.8163], ["Sr", 0.7301, 0.4695, 0.5715], ["Sr", 0.9791, 0.9891, 0.65], ["Sr", 0.6585, 0.836, 0.6842], ["O", 0.1584, 0.3662, 0.5554], ["Sr", 0.9308, 0.1963, 0.5759], ["O", 0.5109, 0.479, 0.5523], ["O", 0.3809, 0.6977, 0.9657], ["Sr", 0.5808, 0.6985, 0.5717], ["Sr", 0.4032, 0.8801, 0.8344], ["Sr", 0.5255, 0.229, 0.6209], ["Sr", 0.6468, 0.5944, 0.6334], ["Sr", 0.2317, 0.5694, 0.9319], ["O", 0.6055, 0.2157, 0.8104], ["O", 0.1115, 0.2664, 0.9643], ["O", 0.3701, 0.6928, 0.7367], ["O", 0.0028, 0.8051, 0.9069], ["Sr", 0.9092, 0.264, 0.9417], ["O", 0.8266, 0.8481, 0.7783], ["O", 0.6955, 0.9476, 0.7245], ["Sr", 0.3124, 0.2655, 0.9398], ["O", 0.4877, 0.0991, 0.7517], ["O", 0.1735, 0.8497, 0.9647], ["Sr", 0.4614, 0.5669, 0.8796]]}, "definitions": "The barrier for holes is the channel's valence edge less the insulator's, and that for electrons is the insulator's conduction edge less the channel's. By our own rule, the glass's valence edge passes over one filled level for every 20 anions, which in oxides usually puts it 0.2 to 0.7 eV under the highest, and with nitrogen can put it further. Its conduction edge passes over up to as many empty levels that are spread over fewer than ten atoms.", "run_times": ["r²SCAN and HSE06 on the channel's crystal (4 atoms): 11 s on 16 vCPUs (Intel Xeon).", "melt, quench and vibrations of the glass with PET-MAD, 6 runs (100 atoms): 852 to 1,405 s each on 4 vCPUs (AMD EPYC, Intel Xeon).", "r²SCAN relaxation of the glass in the DFT code, 6 runs (100 atoms): 129 to 1,080 s each on 16 vCPUs (AMD EPYC, Intel Xeon).", "levels of the glass in the DFT code, once with HSE06 and twice with dielectric-dependent PBE0, 6 runs (100 atoms): 289 to 394 s each on 16 vCPUs (AMD EPYC, Intel Xeon).", "melt and quench of the insulator on the channel with PET-MAD, 10 runs (283 atoms): 1,301 to 3,777 s each on 16 vCPUs (AMD EPYC).", "r²SCAN relaxation of the stack in the DFT code, 10 runs (373 atoms): 446 to 1,446 s each on 16 vCPUs (AMD EPYC, Intel Xeon)."]}